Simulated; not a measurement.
{"formula": "In5BrCl4", "space_group": "I4/m", "property": "relaxed structure and formation energy", "method": {"name": "r²SCAN+rVV10", "program": "dft"}, "notes": ["The hull is built from a list of measured and predicted phases of these elements, in the same method. Most of those were relaxed by a learned potential and then loosely by DFT, which in a few left the potential's cell as it was.", "A label such as In1 counts that element's sites, in the structure's order.", "The formation energy is relative to fcc In, solid Br₂ and Cl₂ molecules.", "Our list of phases has no other structure of this formula, so none was compared.", "The gap of a halide in r²SCAN+rVV10 is typically 25 to 35% too narrow, by our tests."], "values": {"formation_energy_eV_per_atom": -0.871, "energy_above_hull_meV_per_atom": 85, "cohesive_energy_eV_per_atom": 2.87, "band_gap_eV": 1.34, "gap_is_direct": true, "least_direct_gap_eV": 1.34, "density_g_per_cm3": 4.15, "volume_Å3_per_atom": 31.87, "magnetic_order": "none", "dimensions_of_bonding": 3, "is_polar": false, "nearest_neighbours_Å": {"In–Cl": 2.82, "In–Br": 3.11}, "neighbours": {"In1": "4 Cl at 3.09 Å and 2 Br at 3.11 Å [InCl₄Br₂ octahedron]", "In2": "4 Cl (1 at 2.82, 2 at 3.17 and 1 at 3.33 Å) and 1 Br at 3.38 Å [1 more Cl at 3.48 Å]", "Br": "6 In (2 at 3.11 and 4 at 3.38 Å)", "Cl": "5 In at 2.82 to 3.33 Å"}, "lowest_mixture_of_other_formulas": [{"formula": "In7Cl9", "space_group": "Pa-3", "share_of_atoms": 0.711, "formation_energy_eV_per_atom": -1.137, "structure_is_from": "the Materials Project"}, {"formula": "InBr", "space_group": "Cmcm", "share_of_atoms": 0.2, "formation_energy_eV_per_atom": -0.741, "structure_is_from": "the Materials Project"}, {"formula": "In", "share_of_atoms": 0.089}], "energy_above_that_mixture_meV_per_atom": 85}, "structure": {"cell": {"a": 10.121, "c": 6.221}, "sites": [["In", "2a", 0, 0, 0], ["In", "8h", 0.1807, 0.4014, 0], ["Br", "2b", 0, 0, 0.5], ["Cl", "8h", 0.1381, 0.7276, 0]], "relaxed_in": "r²SCAN+rVV10", "before_relaxation": {"source": "a calculated one from the Alexandria database", "space_group": "I4/m", "cell": {"a": 10.264, "c": 6.5}, "sites": [["In", "2a", 0, 0, 0], ["In", "8h", 0.1926, 0.3946, 0], ["Br", "2b", 0, 0, 0.5], ["Cl", "8h", 0.108, 0.7044, 0]]}}, "notes_on_the_results": {"notes": ["DFT reaches this structure both by itself and after a learned potential has taken the relaxation's first steps. No distortion of lower symmetry was looked for, except any that an order of spins or orbitals brings, so the crystal may be unstable against one.", "Through its 2 Br and 4 Cl, In1 shares edges with 8 In, and corners with 10 In (In–Cl/Br–In 98 to 180°). Through its 1 Br and 4 Cl, In2 shares edges with 6 In, and corners with 9 In (In–Cl/Br–In 82 to 180°).", "No moments survive from a start with parallel spins.", "The band gap is direct, at the zone-boundary point k = (0.5, 0, 0.5). Here k is in the reciprocal axes of the conventional cell."], "on_the_method": {"known_error": "On compounds with a large volume per atom in our tests, it missed measured formation enthalpies by 0.06 eV per atom and volumes by 1.7% on average. Its competing phases and elements may have used any of our builds. Put on one zero, their energies agreed within 0.13 meV per atom in nine of ten, but about one magnetic run in fifty ended in another state."}}, "run_times": {"relaxation_and_ground_state": ["The learned potential PET-MAD, first guess at the structure, which DFT may not use (10 atoms): 14 s on 4 vCPUs (Intel Xeon).", "r²SCAN+rVV10 single point, 2 runs (10 atoms, 32 k-points, spin-polarised): 10 s each on 4 vCPUs (Intel Xeon).", "r²SCAN+rVV10 relaxation, 3 runs (10 atoms): from 14 s (24 k-points, 3 steps) to 25 s (32 k-points, 7 steps) on 4 vCPUs (Intel Xeon), summing to 56 s.", "r²SCAN+rVV10 relaxation (10 atoms, 160 k-points, 3 steps): 10 s on 16 vCPUs (Intel Xeon).", "r²SCAN+rVV10 single point with band energies, 2 runs (10 atoms, 32 k-points): 14 s (bands at 38 k-points) and 15 s (bands at 37 k-points) on 4 vCPUs (Intel Xeon).", "Together these used 11 vCPU-minutes."]}}